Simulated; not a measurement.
{"formula": "Hf3Zr3Al2", "space_group": "R32", "property": "orbital make-up of the electronic states", "method": {"name": "r²SCAN, with Löwdin's projections of the states", "program": "our DFT code", "known_error": "In our tests on 61 crystals, our DFT code and VASP agreed within 0.05 eV on a centre and 1 point on a share nine times in ten, but another choice of orbitals often changes a share by 10 to 60% of itself, and typically moves a centre by 0.1 eV, or by 0.3 for an early metal's d and 0.7 for a metal's p."}, "notes": ["Our DFT code projects the states on free atoms' orbitals, made orthogonal by Löwdin's method, and our own script averages over energy, so counts and shares are approximate.", "A shell's centre is the mean energy of the middle 80% of its filled states, over all its element's atoms, and its marks are the means around their 10% and 90% points. Its count includes its share of the bonds, so a formally empty shell has one too.", "Energies are from the Fermi level, and states are counted down to −17 eV. A shell may have gaps between its marks, so its centre is a mean and needn't be a level. Weight in a distant band can pull a mark far out, and the centre too.", "Densities of states are of both spins, and are converged to about 5%, except beside narrow peaks and in dips. Those at the Fermi level are averaged over about 0.1 eV, so beside a steep edge they take in its tail.", "The rest of the states lies in shells that aren't named, such as most elements' outer s, or in no orbital, as between the atoms. Most metals' empty p shells aren't projected on, so their neighbours' counts and shares take in part of that weight.", "These states are calculated without spin–orbit coupling, which would split Hf 5d."], "caution": "The crystal's structure or ground state is in some doubt; see the notes after the results.", "structure": {"cell": {"a": 7.791, "c": 9.537}, "sites": [["Hf", "9d", 0.7508, 0, 0], ["Zr", "9e", 0.2506, 0, 0.5], ["Al", "6c", 0, 0, 0.2487]], "relaxed_in": "r²SCAN", "starting_structure": "a calculated one from the Alexandria database"}, "values": {"filled_shells": {"Hf 5d": {"electrons_per_atom": 3.0, "centre_eV": -1.56, "lower_mark_eV": -3.9, "upper_mark_eV": -0.4}, "Zr 4d": {"electrons_per_atom": 3.1, "centre_eV": -1.52, "lower_mark_eV": -3.7, "upper_mark_eV": -0.3}, "Al 3p": {"electrons_per_atom": 2.5, "centre_eV": -2.32, "lower_mark_eV": -4.2, "upper_mark_eV": -0.8}}, "states_at_the_fermi_level_per_eV_per_atom": 0.9, "mean_states_per_eV_per_atom_in_ranges_from_the_fermi_level": {"−1.5 to 0 eV": 1.06, "−0.3 to 0 eV": 0.77, "0 to 0.3 eV": 1.27, "0 to 1.5 eV": 0.9}, "shares_at_the_fermi_level_percent": {"Zr 4d": 42, "Hf 5d": 40, "Al 3p": 8, "the rest": 10}, "states_at_the_fermi_level_per_eV_per_atom_of_its_element": {"Hf 5d": 0.96, "Zr 4d": 1.02, "Al 3p": 0.28}}, "ground_state": {"method": "r²SCAN", "program": "our DFT code", "energy_above_hull_meV_per_atom": 99, "magnetic_order": "ferromagnetic", "kind_of_order_is_decided_in_this_method": false}, "notes_on_the_results": {"notes": ["Within 1.5 eV of the Fermi level the density of states, per eV and atom and averaged over about 0.1 eV, is highest (1.43) at −1.25 eV. It stays above half of that from −2.12 to +0.93 eV, which reaches beyond those 1.5 eV. Within 1.5 eV of the Fermi level it is lowest (0.24) at +1.25 eV.", "The remaining notes are on the crystal's structure and ground state.", "The magnetic order is undecided, since the lowest states are too close to rank with confidence. DFT often gives a metal weak moments that the real one lacks, so this one's may not be real."]}, "run_times": {"this_property": ["Our DFT code, r²SCAN single point with density of states (8 atoms, 7×7×7 k-mesh, 12×12×12 k-mesh for the density of states, spin-polarised): 67 s on 16 vCPUs (AMD EPYC)."]}}